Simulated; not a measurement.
{"formula": "Li3(TeO3)(OH)", "space_group": "P2_1/m", "property": "Seebeck coefficient against doping and temperature", "of": {"carriers": "holes"}, "method": {"name": "Boltzmann equation at a constant relaxation time, on HSE06's bands with spin–orbit coupling, as our own script fitted them to its levels and r²SCAN's", "program": "The DFT code and BoltzTraP2 26.3.1", "known_error": "In our only tests with gaps over 1 eV in r²SCAN, on three oxides and TiCoSb, whose gaps reach 2.2 eV, it fell short of all 14 measured coefficients, typically by a third."}, "notes": ["BoltzTraP2 interpolated the bands from 276 k-points that symmetry leaves distinct, and misses further points near the edges by about 1 meV.", "Each mass is that of one parabolic band with as many holes and the same conductivity or Seebeck coefficient.", "The values without an axis are for grains of all orientations side by side. In so low a symmetry the axes are the conductivity's principal ones, which are found anew at each doping and temperature.", "While one sign of carrier conducts, the coefficient depends on how the relaxation time changes with energy, and not on its length. The second set of values has scattering in proportion to the density of states, which in doped crystals missed measurements by more, nearly always falling short, and sometimes had the wrong sign.", "Doping only moves the Fermi level in the static crystal's bands, which is crude at 10²¹ per cm³. Phonon drag and polarons are left out, and whether the crystal can be so doped or so heated isn't calculated.", "The remaining notes are on the crystal's structure and ground state.", "The gap in r²SCAN+rVV10 is typically 20 to 30% too narrow, by our tests."], "caution": "Some of these results are doubtful; see the notes after them.", "structure": {"cell": {"a": 5.388, "b": 6.299, "c": 6.55, "beta": 113.53}, "sites": [["Li", "2e", 0.2195, 0.25, 0.1508], ["Li", "4f", 0.2468, 0.5165, 0.8433], ["H", "2e", 0.0411, 0.25, 0.458], ["Te", "2e", 0.6728, 0.25, 0.6744], ["O", "2e", 0.0505, 0.25, 0.8144], ["O", "2e", 0.9806, 0.25, 0.2984], ["O", "4f", 0.4032, 0.5257, 0.1735]], "relaxed_in": "r²SCAN+rVV10", "starting_structure": "a measured one from the Crystallography Open Database"}, "values": {"net_doping_per_cm3": [1e+18, 1e+19, 1e+20, 1e+21], "seebeck_coefficient_microvolt_per_K": {"300 K": [640, 442, 249, 90], "600 K": [730, 532, 335, 152], "900 K": [776, 578, 380, 188]}, "seebeck_coefficient_with_scattering_by_density_of_states_microvolt_per_K": {"300 K": [585, 387, 198, 50], "600 K": [675, 477, 282, 107], "900 K": [730, 532, 335, 151]}, "seebeck_coefficient_by_axis_microvolt_per_K": {"best conducting": {"300 K": [634, 436, 244, 86], "600 K": [719, 521, 324, 138], "900 K": [756, 558, 359, 164]}, "second": {"300 K": [649, 451, 258, 101], "600 K": [753, 554, 358, 179], "900 K": [806, 607, 410, 218]}, "third": {"300 K": [642, 444, 250, 79], "600 K": [718, 520, 322, 132], "900 K": [770, 572, 374, 186]}}, "conductivity_over_relaxation_time_1e18_per_ohm_m_s": {"300 K": [0.01, 0.1, 1.0, 9.1], "600 K": [0.0091, 0.091, 0.9, 8.3], "900 K": [0.008, 0.079, 0.79, 7.3]}, "conductivity_over_relaxation_time_by_axis_1e18_per_ohm_m_s": {"best conducting": {"300 K": [0.018, 0.18, 1.8, 15], "600 K": [0.015, 0.15, 1.5, 13], "900 K": [0.012, 0.12, 1.2, 11]}, "second": {"300 K": [0.0092, 0.092, 0.92, 8.8], "600 K": [0.0091, 0.091, 0.91, 9.0], "900 K": [0.009, 0.09, 0.9, 9.0]}, "third": {"300 K": [0.0037, 0.037, 0.36, 3.2], "600 K": [0.0031, 0.031, 0.3, 2.6], "900 K": [0.0026, 0.026, 0.25, 2.3]}}, "fermi_level_below_the_valence_band_top_eV": {"300 K": [-0.13, -0.07, 0.0, 0.1], "600 K": [-0.32, -0.2, -0.07, 0.08], "900 K": [-0.52, -0.35, -0.16, 0.04]}, "conductivity_mass_in_electron_masses": {"300 K": [2.7, 2.7, 2.8, 3.1], "600 K": [3.1, 3.1, 3.1, 3.4], "900 K": [3.5, 3.5, 3.6, 3.8]}, "seebeck_mass_in_electron_masses": {"300 K": [3.1, 3.1, 3.1, 3.2], "600 K": [3.1, 3.1, 3.1, 3.1], "900 K": [3.0, 3.0, 3.0, 2.9]}, "highest_power_factor_over_relaxation_time_1e10_W_per_m_K2_s": {"300 K": 8.2, "600 K": 19, "900 K": 26}, "doping_at_that_power_factor_per_cm3": {"300 K": 4e+20, "600 K": 9e+20, "900 K": 1e+21}, "seebeck_coefficient_at_that_power_factor_microvolt_per_K": {"300 K": 140, "600 K": 158, "900 K": 188}, "gap_of_these_bands_eV": 5.0}, "ground_state": {"method": "r²SCAN+rVV10", "program": "dft", "energy_above_hull_meV_per_atom": 0, "magnetic_order": "none"}, "notes_on_the_results": {"notes": ["The bands are r²SCAN's, corrected by a fit to HSE06's own levels at 45 k-points. Near the edges the fit misses a point that is left out of it by about 3 meV, on average.", "The bands have a gap of 5.00 eV, against a gap of 4.12 eV in r²SCAN with spin–orbit coupling.", "Within 0.3 eV of their top, the valence bands have maxima at the zone-boundary point k = (0, 0, 0.5) (one valley). Here k is in the reciprocal axes of the conventional cell. Valleys with a barrier of under 15 meV between them count as one.", "The highest power factor is sought among the dopings of 10¹⁷ to 10²¹ per cm³ that give the coefficient the carriers' own sign, and leave the Fermi level within 0.5 eV of the gap. At 900 K it is still rising at one of those limits."]}, "run_times": {"this_property": ["r²SCAN single point (18 atoms, 48 k-points): 7 s on 4 vCPUs (AMD EPYC).", "r²SCAN single point (18 atoms, 180 k-points): 7 s on 16 vCPUs (AMD EPYC).", "r²SCAN single point with band energies (18 atoms, 48 k-points, bands at 124 k-points): 8 s on 16 vCPUs (AMD EPYC).", "r²SCAN single point with band energies, 2 runs (18 atoms, 48 k-points): 6 s (bands at 10 k-points) and 12 s (bands at 36 k-points) on 4 vCPUs (AMD EPYC).", "r²SCAN+SOC single point with band energies, 5 runs (18 atoms, 48 k-points): from 8 s (bands at 13 k-points) to 33 s (bands at 125 k-points) on 16 vCPUs (AMD EPYC), summing to 96 s.", "Gaussian-process model of a hybrid's correction to the bands, 3 runs: 1 s each on 4 vCPUs (AMD EPYC), summing to 3 s.", "HSE06+SOC single point with band energies, 2 runs (18 atoms, 20 k-points, light settings): 63 s (bands at 16 k-points) and 76 s (bands at 20 k-points) on 16 vCPUs (AMD EPYC).", "BoltzTraP2, band interpolation and Boltzmann transport (18 atoms, 9 bands, 276 irreducible k-points): 3 s on 4 vCPUs (AMD EPYC).", "BoltzTraP2, band interpolation and search for valleys (18 atoms, 9 bands, 276 irreducible k-points): 3 s on 4 vCPUs (AMD EPYC).", "Together these used 69 vCPU-minutes."]}}